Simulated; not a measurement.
{"formula": "Ca3Ni8Pt", "space_group": "R-3m", "property": "magnetocrystalline anisotropy and orbital moments", "method": {"name": "r²SCAN with spin–orbit coupling, in the projected form, by second variation, summed by tetrahedra, without the spins' canting", "program": "dft", "known_error": "On 20 ferromagnetic metals in our tests, given their measured structures and orders, it had the measured easy direction for 16 and the anisotropy constant within a factor of two for 10, but another order can reverse its sign. r²SCAN has no unique form for spins that can tilt. On 60 random magnets with small cells, in the DFT code but with smearing, older PAW data and coarser k-meshes, the spin–orbit part in its multicollinear form, which we trust less, differed from the projected form's by a median of 21%, and had the other sign for 6."}, "notes": ["The anisotropy field is 2K/M, the magnetic hardness is √(K/μ₀M²), and the bound on the energy product is for a coercivity as large as that field.", "With so heavy an element, second variation can be a third off a self-consistent result.", "The anisotropy is for 0 K, and includes the dipolar energy. We haven't tested the orbital moments against measurements.", "An element's sites are numbered as they come in the structure.", "The remaining notes are on the crystal's structure and ground state.", "r²SCAN can give a metal moments that are too large, or that the real one lacks, and can choose the wrong order."], "caution": "The crystal's structure or ground state is in some doubt; see the notes after the results.", "values": {"anisotropy_constant_MJ_per_m3": 0.8, "anisotropy_energy_meV_per_magnetic_atom": 0.11, "easy_axis": "c", "direction_is_clear_of_the_k_point_error": true, "anisotropy_field_T": 9.7, "magnetic_hardness_parameter": 4.83, "bound_on_the_energy_product_kJ_per_m3": 9, "spin_magnetisation_T": 0.21, "orbital_moments_μB": {"spins along c": {"Ni1": 0.041, "Ni2": 0.035, "Pt": 0.018}, "spins along a": {"Ni1": 0.043, "Ni2": 0.032, "Pt": 0.022}}}, "structure": {"cell": {"a": 4.965, "c": 24.689}, "sites": [["Ca", "3a", 0, 0, 0], ["Ca", "6c", 0, 0, 0.1387], ["Ni", "6c", 0, 0, 0.3325], ["Ni", "18h", 0.1665, 0.8335, 0.2554], ["Pt", "3b", 0, 0, 0.5]], "relaxed_in": "r²SCAN", "starting_structure": "a calculated one from the Open Quantum Materials Database"}, "ground_state": {"method": "r²SCAN", "program": "dft", "energy_above_hull_meV_per_atom": 0, "magnetic_order": "ferromagnetic", "kind_of_order_is_decided_in_this_method": false}, "notes_on_the_results": {"notes": ["Spin–orbit coupling is added to the collinear state by second variation. In r²SCAN the spin moments within atomic spheres are Ca1 −0.04, Ca2 −0.05, Ni1 0.53, Ni2 0.47, Pt 0.05 μB.", "The easy axis is c. Spins at right angles to it, along a, cost 0.109 meV per magnetic atom more, so K = 0.80 MJ/m³, to within about 0.08 from the k-points and how they are summed.", "In meV per magnetic atom, the energy along a less that along c is made of +0.088 from spin–orbit coupling in second variation with smearing, +0.022 from removing the smearing and +0.000 from the dipolar fields between the atoms (without a sample's shape). Half the change in each element's spin–orbit energy is Ca +0.000, Ni +0.019, Pt +0.067. That splits what two elements cause together equally between them, and would add up to the first part if second order were exact.", "Orbital moments are means over a site's atoms, projected on orthogonalised (Löwdin) atomic orbitals, in second variation, and positive where parallel to the atom's spin.", "The dipolar part is summed over the spin density of the run without spin–orbit coupling. It leaves out each atom's field on itself, taking an atom to be all the points that lie nearest to it.", "In its projected form, r²SCAN sees the spin density only along the direction that is being tested, so a tilt of the spins away from that direction has no exchange field. Symmetry lets the spins cant when they lie along some of these directions. The projected form leaves out the energy of that canting, which can exceed the whole anisotropy, and reverse its sign.", "The finest k-mesh has 6,912 points. The directions' energies are summed on it by tetrahedra, which have no smearing but converge more slowly with the k-mesh. The density, the spin and orbital moments and the elements' shares have a Gaussian smearing of 0.1 eV. The PAW data and the cutoff, of 627 eV, are the defaults of the DFT code.", "The remaining notes are on the crystal's structure and ground state.", "The magnetic order is undecided, since the lowest states are too close to rank with confidence."]}, "run_times": {"this_property": ["r²SCAN single point (12 atoms, 256 k-points, spin-polarised): 43 s on 4 vCPUs (Intel Xeon).", "NumPy and SciPy, dipolar sum over the spin density: 10 s on 4 vCPUs (Intel Xeon).", "r²SCAN single point with force-theorem magnetic anisotropy, continued from the converged state, 2 runs (12 atoms, 256 k-points, spin-polarised): 6.3 min (2,048-point k-mesh for the non-self-consistent bands) and 16 min (6,912-point k-mesh for the non-self-consistent bands) on 4 vCPUs (Intel Xeon).", "Together these used 92 vCPU-minutes."]}}